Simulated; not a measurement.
{"material": "amorphous Al₀.₈Ga₀.₂O₁.₂₉N₀.₁₄ on GaN", "family": "amorphous insulators on GaN and silicon carbide", "design": {"channel": "GaN", "host": "Al", "guest": "Ga", "share": 0.2, "nitrogen": 0.1}, "what": "one periodic stack of amorphous Al₀.₈Ga₀.₂O₁.₂₉N₀.₁₄ and GaN(0001), with two interfaces", "formula": "Al44Ga131H18N129O78", "method": "Quenched from the melt with the learned potential PET-MAD, and partly relaxed in r²SCAN with the channel's inner planes held. The barriers use this stack's line-up, HSE06 edges for the channel, and dielectric-dependent PBE0 edges for the vibrating glass. The channel is two mirrored halves, whose backs are capped with hydrogen and face each other across a gap.", "check_against_measurements": {"summary": "Barriers for holes were compared with 18 photoemission values from three groups, mostly of simple oxides on GaN. A change of insulator within one group's values was 0.63 eV off, against 1.03 eV for predicting no change, but among the metal oxides alone it was hardly better than predicting no change. Barriers for electrons failed the same check (1.6 eV off, no better than no change), and oxynitrides, the interface's own dipole and the other properties are unchecked.", "properties": {"barrier for holes": {"bar": "missed, with an error in a change of 0.63 eV, where 0.5 was allowed and predicting no change gives 1.03", "least_change_taken_as_resolved": "0.65 eV"}}, "failed": {"barrier for electrons": "an error in a change of 1.63 eV, against a bar of 0.50 and 1.60 for predicting no change"}}, "known_limit": "Against 12 measured cases on GaN and SiC, ten of this method's conduction edges were within about 0.8 eV, as often high as low. MgO's was about 3 eV too low, and that of an oxide of Al and Ti 1.5 eV too high. So a change in the barrier for electrons between insulators was no better than predicting none.", "caveats": ["By our own rule, a cell is partly crystallised if its cations' strongest Bragg peak is over half a perfect crystal's. Glassy ones have 0.15 to 0.4 of it, and some lie between.", "The hybrid's gaps of these glasses can miss those of real films by about 2 eV either way. Silica's is 9.9 eV against a measured 8.9 (Afanas'ev and Stesmans, 2000), and MgO's barriers on GaN are 2.3 eV for holes and 0.1 for electrons, against a measured 1.2 and 2.8 (Supardan and colleagues, 2019)."], "against_photoemission": "This very pair wasn't compared. In the check's Al₂O₃ on GaN, the insulator's conduction edge over the channel's valence edge is 0.13 eV above the median of 3 series of measurements (whose values span 0.8 eV), and the barrier for holes is within 0.1 eV of the median of 2 series of measurements (whose values span 0.8 eV). Nitrogen moves the valence edge, and this design may miss by another amount.", "quench_ps": 13.8, "partly_crystallised": false, "strongest_bragg_peak_of_the_cations": 0.234, "barriers_ev": {"electrons": 2.118, "holes": 0.845}, "r2scan_gap_at_one_k_point_ev": 0.553, "largest_force_left_ev_angstrom": 0.044, "structure_from_learned_potential": {"lattice_angstrom": [[9.567, 5.524, 0.0], [-9.567, 5.524, 0.0], [0.0, 0.0, 47.757]], "sites_fractional": [["Ga", 0.0087, 0.503, 0.5859], ["Ga", 0.172, 0.8399, 0.5848], ["Ga", 0.0033, 0.0046, 0.5866], ["Ga", 0.1708, 0.3406, 0.5863], ["Ga", 0.3391, 0.6769, 0.5881], ["Ga", 0.3376, 0.1775, 0.5886], ["Ga", 0.5034, 0.5123, 0.5898], ["Ga", 0.6729, 0.8379, 0.5869], ["Ga", 0.5038, 0.0066, 0.5846], ["Ga", 0.6749, 0.3384, 0.5873], ["Ga", 0.841, 0.6672, 0.5868], ["Ga", 0.8376, 0.169, 0.586], ["N", 0.1733, 0.673, 0.5736], ["N", 0.3375, 0.0104, 0.5735], ["N", 0.1701, 0.1716, 0.5739], ["N", 0.3366, 0.5089, 0.5742], ["N", 0.5064, 0.8392, 0.5737], ["N", 0.5078, 0.3438, 0.5762], ["N", 0.6754, 0.6718, 0.5746], ["N", 0.8369, 0.0028, 0.5733], ["N", 0.6718, 0.172, 0.5735], ["N", 0.8394, 0.5017, 0.5735], ["N", 0.0034, 0.8375, 0.5736], ["N", 0.0017, 0.334, 0.5729], ["Ga", 0.168, 0.6672, 0.5327], ["Ga", 0.3336, 0.0021, 0.5326], ["Ga", 0.1672, 0.1673, 0.5331], ["Ga", 0.3341, 0.5014, 0.5334], ["Ga", 0.5007, 0.8332, 0.5328], ["Ga", 0.501, 0.3351, 0.5341], ["Ga", 0.6676, 0.6668, 0.5335], ["Ga", 0.8337, 0.0, 0.5326], ["Ga", 0.6676, 0.1677, 0.5325], ["Ga", 0.8338, 0.4999, 0.5328], ["Ga", 0.9997, 0.8337, 0.5327], ["Ga", 0.0003, 0.3331, 0.5325], ["N", 0.0, 0.5, 0.5197], ["N", 0.1667, 0.8333, 0.5197], ["N", 0.0, 0.0, 0.5197], ["N", 0.1667, 0.3333, 0.5197], ["N", 0.3333, 0.6667, 0.5197], ["N", 0.3333, 0.1667, 0.5197], ["N", 0.5, 0.5, 0.5197], ["N", 0.6667, 0.8333, 0.5197], ["N", 0.5, 0.0, 0.5197], ["N", 0.6667, 0.3333, 0.5197], ["N", 0.8333, 0.6667, 0.5197], ["N", 0.8333, 0.1667, 0.5197], ["Ga", 0.0, 0.5, 0.4787], ["Ga", 0.1667, 0.8333, 0.4787], ["Ga", 0.0, 0.0, 0.4787], ["Ga", 0.1667, 0.3333, 0.4787], ["Ga", 0.3333, 0.6667, 0.4787], ["Ga", 0.3333, 0.1667, 0.4787], ["Ga", 0.5, 0.5, 0.4787], ["Ga", 0.6667, 0.8333, 0.4787], ["Ga", 0.5, 0.0, 0.4787], ["Ga", 0.6667, 0.3333, 0.4787], ["Ga", 0.8333, 0.6667, 0.4787], ["Ga", 0.8333, 0.1667, 0.4787], ["N", 0.1667, 0.6667, 0.4653], ["N", 0.3333, 1.0, 0.4653], ["N", 0.1667, 0.1667, 0.4653], ["N", 0.3333, 0.5, 0.4653], ["N", 0.5, 0.8333, 0.4653], ["N", 0.5, 0.3333, 0.4653], ["N", 0.6667, 0.6667, 0.4653], ["N", 0.8333, 1.0, 0.4653], ["N", 0.6667, 0.1667, 0.4653], ["N", 0.8333, 0.5, 0.4653], ["N", 0.0, 0.8333, 0.4653], ["N", 1.0, 0.3333, 0.4653], ["Ga", 0.1667, 0.6667, 0.4244], ["Ga", 0.3333, 1.0, 0.4244], ["Ga", 0.1667, 0.1667, 0.4244], ["Ga", 0.3333, 0.5, 0.4244], ["Ga", 0.5, 0.8333, 0.4244], ["Ga", 0.5, 0.3333, 0.4244], ["Ga", 0.6667, 0.6667, 0.4244], ["Ga", 0.8333, 1.0, 0.4244], ["Ga", 0.6667, 0.1667, 0.4244], ["Ga", 0.8333, 0.5, 0.4244], ["Ga", 0.0, 0.8333, 0.4244], ["Ga", 1.0, 0.3333, 0.4244], ["N", 0.0, 0.5, 0.411], ["N", 0.1667, 0.8333, 0.411], ["N", 0.0, 0.0, 0.411], ["N", 0.1667, 0.3333, 0.411], ["N", 0.3333, 0.6667, 0.411], ["N", 0.3333, 0.1667, 0.411], ["N", 0.5, 0.5, 0.411], ["N", 0.6667, 0.8333, 0.411], ["N", 0.5, 0.0, 0.411], ["N", 0.6667, 0.3333, 0.411], ["N", 0.8333, 0.6667, 0.411], ["N", 0.8333, 0.1667, 0.411], ["Ga", 0.0, 0.5, 0.37], ["Ga", 0.1667, 0.8333, 0.37], ["Ga", 0.0, 0.0, 0.37], ["Ga", 0.1667, 0.3333, 0.37], ["Ga", 0.3333, 0.6667, 0.37], ["Ga", 0.3333, 0.1667, 0.37], ["Ga", 0.5, 0.5, 0.37], ["Ga", 0.6667, 0.8333, 0.37], ["Ga", 0.5, 0.0, 0.37], ["Ga", 0.6667, 0.3333, 0.37], ["Ga", 0.8333, 0.6667, 0.37], ["Ga", 0.8333, 0.1667, 0.37], ["N", 0.1667, 0.6667, 0.3566], ["N", 0.3333, 1.0, 0.3566], ["N", 0.1667, 0.1667, 0.3566], ["N", 0.3333, 0.5, 0.3566], ["N", 0.5, 0.8333, 0.3566], ["N", 0.5, 0.3333, 0.3566], ["N", 0.6667, 0.6667, 0.3566], ["N", 0.8333, 1.0, 0.3566], ["N", 0.6667, 0.1667, 0.3566], ["N", 0.8333, 0.5, 0.3566], ["N", 0.0, 0.8333, 0.3566], ["N", 1.0, 0.3333, 0.3566], ["H", 0.3333, 1.0, 0.3352], ["H", 0.1667, 0.1667, 0.3352], ["H", 0.3333, 0.5, 0.3352], ["H", 0.5, 0.8333, 0.3352], ["H", 0.6667, 0.6667, 0.3352], ["H", 0.6667, 0.1667, 0.3352], ["H", 0.8333, 0.5, 0.3352], ["H", 0.0, 0.8333, 0.3352], ["H", 1.0, 0.3333, 0.3352], ["Ga", 0.9946, 0.4974, 0.0013], ["Ga", 0.1645, 0.8329, 0.9973], ["Ga", 0.9972, 0.9945, 0.9994], ["Ga", 0.168, 0.334, 0.0002], ["Ga", 0.3349, 0.6635, 0.0016], ["Ga", 0.3264, 0.168, 0.9988], ["Ga", 0.4999, 0.4999, 0.9993], ["Ga", 0.668, 0.8412, 0.0032], ["Ga", 0.4936, 0.9942, 0.0012], ["Ga", 0.6583, 0.3261, 0.9984], ["Ga", 0.825, 0.6635, 0.9979], ["Ga", 0.8366, 0.1642, 0.0015], ["N", 0.1653, 0.6665, 0.0116], ["N", 0.3274, 0.0002, 0.0125], ["N", 0.1581, 0.1637, 0.0134], ["N", 0.3338, 0.4963, 0.0142], ["N", 0.4967, 0.8315, 0.0156], ["N", 0.4978, 0.332, 0.0127], ["N", 0.6644, 0.6689, 0.013], ["N", 0.838, 0.0008, 0.0154], ["N", 0.6651, 0.163, 0.0119], ["N", 0.8255, 0.496, 0.0126], ["N", 0.9972, 0.8269, 0.0122], ["N", 0.0011, 0.3354, 0.0142], ["Ga", 0.1668, 0.6674, 0.0538], ["Ga", 0.3319, 0.0002, 0.0538], ["Ga", 0.1651, 0.166, 0.0541], ["Ga", 0.3336, 0.4989, 0.0547], ["Ga", 0.4996, 0.8331, 0.0555], ["Ga", 0.4997, 0.3331, 0.0538], ["Ga", 0.6665, 0.6664, 0.0541], ["Ga", 0.835, 0.0003, 0.0554], ["Ga", 0.6666, 0.1665, 0.0539], ["Ga", 0.8315, 0.4994, 0.0539], ["Ga", 0.9998, 0.8321, 0.0536], ["Ga", 0.0008, 0.3337, 0.0547], ["N", 0.0, 0.5, 0.0678], ["N", 0.1667, 0.8333, 0.0678], ["N", 0.0, 0.0, 0.0678], ["N", 0.1667, 0.3333, 0.0678], ["N", 0.3333, 0.6667, 0.0678], ["N", 0.3333, 0.1667, 0.0678], ["N", 0.5, 0.5, 0.0678], ["N", 0.6667, 0.8333, 0.0678], ["N", 0.5, 0.0, 0.0678], ["N", 0.6667, 0.3333, 0.0678], ["N", 0.8333, 0.6667, 0.0678], ["N", 0.8333, 0.1667, 0.0678], ["Ga", 0.0, 0.5, 0.1088], ["Ga", 0.1667, 0.8333, 0.1088], ["Ga", 0.0, 0.0, 0.1088], ["Ga", 0.1667, 0.3333, 0.1088], ["Ga", 0.3333, 0.6667, 0.1088], ["Ga", 0.3333, 0.1667, 0.1088], ["Ga", 0.5, 0.5, 0.1088], ["Ga", 0.6667, 0.8333, 0.1088], ["Ga", 0.5, 0.0, 0.1088], ["Ga", 0.6667, 0.3333, 0.1088], ["Ga", 0.8333, 0.6667, 0.1088], ["Ga", 0.8333, 0.1667, 0.1088], ["N", 0.1667, 0.6667, 0.1222], ["N", 0.3333, 1.0, 0.1222], ["N", 0.1667, 0.1667, 0.1222], ["N", 0.3333, 0.5, 0.1222], ["N", 0.5, 0.8333, 0.1222], ["N", 0.5, 0.3333, 0.1222], ["N", 0.6667, 0.6667, 0.1222], ["N", 0.8333, 1.0, 0.1222], ["N", 0.6667, 0.1667, 0.1222], ["N", 0.8333, 0.5, 0.1222], ["N", 0.0, 0.8333, 0.1222], ["N", 1.0, 0.3333, 0.1222], ["Ga", 0.1667, 0.6667, 0.1631], ["Ga", 0.3333, 1.0, 0.1631], ["Ga", 0.1667, 0.1667, 0.1631], ["Ga", 0.3333, 0.5, 0.1631], ["Ga", 0.5, 0.8333, 0.1631], ["Ga", 0.5, 0.3333, 0.1631], ["Ga", 0.6667, 0.6667, 0.1631], ["Ga", 0.8333, 1.0, 0.1631], ["Ga", 0.6667, 0.1667, 0.1631], ["Ga", 0.8333, 0.5, 0.1631], ["Ga", 0.0, 0.8333, 0.1631], ["Ga", 1.0, 0.3333, 0.1631], ["N", 0.0, 0.5, 0.1766], ["N", 0.1667, 0.8333, 0.1766], ["N", 0.0, 0.0, 0.1766], ["N", 0.1667, 0.3333, 0.1766], ["N", 0.3333, 0.6667, 0.1766], ["N", 0.3333, 0.1667, 0.1766], ["N", 0.5, 0.5, 0.1766], ["N", 0.6667, 0.8333, 0.1766], ["N", 0.5, 0.0, 0.1766], ["N", 0.6667, 0.3333, 0.1766], ["N", 0.8333, 0.6667, 0.1766], ["N", 0.8333, 0.1667, 0.1766], ["Ga", 0.0, 0.5, 0.2175], ["Ga", 0.1667, 0.8333, 0.2175], ["Ga", 0.0, 0.0, 0.2175], ["Ga", 0.1667, 0.3333, 0.2175], ["Ga", 0.3333, 0.6667, 0.2175], ["Ga", 0.3333, 0.1667, 0.2175], ["Ga", 0.5, 0.5, 0.2175], ["Ga", 0.6667, 0.8333, 0.2175], ["Ga", 0.5, 0.0, 0.2175], ["Ga", 0.6667, 0.3333, 0.2175], ["Ga", 0.8333, 0.6667, 0.2175], ["Ga", 0.8333, 0.1667, 0.2175], ["N", 0.1667, 0.6667, 0.2309], ["N", 0.3333, 1.0, 0.2309], ["N", 0.1667, 0.1667, 0.2309], ["N", 0.3333, 0.5, 0.2309], ["N", 0.5, 0.8333, 0.2309], ["N", 0.5, 0.3333, 0.2309], ["N", 0.6667, 0.6667, 0.2309], ["N", 0.8333, 1.0, 0.2309], ["N", 0.6667, 0.1667, 0.2309], ["N", 0.8333, 0.5, 0.2309], ["N", 0.0, 0.8333, 0.2309], ["N", 1.0, 0.3333, 0.2309], ["H", 0.3333, 1.0, 0.2523], ["H", 0.1667, 0.1667, 0.2523], ["H", 0.3333, 0.5, 0.2523], ["H", 0.5, 0.8333, 0.2523], ["H", 0.6667, 0.6667, 0.2523], ["H", 0.6667, 0.1667, 0.2523], ["H", 0.8333, 0.5, 0.2523], ["H", 0.0, 0.8333, 0.2523], ["H", 1.0, 0.3333, 0.2523], ["Al", 0.2077, 0.8766, 0.7588], ["O", 0.2653, 0.2872, 0.76], ["O", 0.8986, 0.1738, 0.9645], ["O", 0.3342, 0.9266, 0.6737], ["Ga", 0.9623, 0.1565, 0.7001], ["Al", 0.3438, 0.8816, 0.6401], ["N", 0.3715, 0.5248, 0.907], ["O", 0.3958, 0.8116, 0.9198], ["Al", 0.3744, 0.8913, 0.8101], ["N", 0.8117, 0.646, 0.9576], ["Al", 0.1175, 0.5967, 0.7972], ["O", 0.5993, 0.7583, 0.9272], ["Al", 0.976, 0.8089, 0.9429], ["O", 0.1558, 0.9941, 0.7751], ["O", 0.579, 0.5698, 0.7119], ["O", 0.6664, 0.3021, 0.8271], ["O", 0.0541, 0.2349, 0.8639], ["O", 0.5224, 0.1168, 0.7298], ["O", 0.2247, 0.1113, 0.6738], ["O", 0.2949, 0.1937, 0.9635], ["Al", 0.9591, 0.5599, 0.7492], ["Al", 0.6446, 0.6294, 0.9373], ["Al", 0.8727, 0.4803, 0.6992], ["Al", 0.5503, 0.2218, 0.9267], ["Ga", 0.6416, 0.9056, 0.6965], ["O", 0.8341, 0.5771, 0.7297], ["O", 0.6387, 0.0742, 0.6754], ["O", 0.1503, 0.8351, 0.956], ["O", 0.8649, 0.0358, 0.9121], ["O", 0.3928, 0.5459, 0.7846], ["O", 0.5003, 0.5157, 0.9602], ["O", 0.4555, 0.9441, 0.9642], ["O", 0.5611, 0.9805, 0.8222], ["O", 0.6546, 0.1488, 0.7745], ["O", 0.3236, 0.2147, 0.6263], ["Al", 0.5112, 0.7148, 0.6404], ["O", 0.8004, 0.5681, 0.857], ["O", 0.1226, 0.1329, 0.8217], ["Al", 0.515, 0.3323, 0.8296], ["O", 0.3766, 0.6663, 0.9642], ["Al", 0.9402, 0.282, 0.7735], ["N", 0.8868, 0.2232, 0.8114], ["O", 0.7176, 0.3351, 0.6264], ["O", 0.0156, 0.301, 0.7244], ["O", 0.4951, 0.0278, 0.6235], ["O", 0.9384, 0.4248, 0.6699], ["Al", 0.678, 0.2832, 0.7486], ["O", 0.299, 0.5204, 0.726], ["N", 0.634, 0.9295, 0.7347], ["Ga", 0.7744, 0.9143, 0.7539], ["O", 0.1155, 0.4489, 0.7752], ["Al", 0.4648, 0.7162, 0.8997], ["O", 0.4208, 0.4171, 0.6741], ["O", 0.1806, 0.9048, 0.7245], ["O", 0.4617, 0.3103, 0.9153], ["O", 0.0407, 0.556, 0.7176], ["O", 0.5331, 0.2634, 0.676], ["Al", 0.2241, 0.0544, 0.8097], ["O", 0.8489, 0.4858, 0.9118], ["O", 0.1565, 0.338, 0.6244], ["Ga", 0.0161, 0.8379, 0.6383], ["N", 0.3705, 0.9016, 0.7721], ["Al", 0.4649, 0.438, 0.8919], ["O", 0.2599, 0.937, 0.8252], ["O", 0.0544, 0.0711, 0.717], ["O", 0.7433, 0.316, 0.7123], ["Ga", 0.1353, 0.1705, 0.6428], ["O", 0.2811, 0.6969, 0.814], ["Al", 0.3449, 0.5106, 0.9448], ["Al", 0.5139, 0.8283, 0.9492], ["Al", 0.8386, 0.3272, 0.8994], ["O", 0.6495, 0.5658, 0.9034], ["O", 0.7949, 0.9381, 0.8277], ["Al", 0.3515, 0.5879, 0.8194], ["O", 0.2103, 0.4315, 0.8322], ["O", 0.5096, 0.7277, 0.6777], ["O", 0.9863, 0.5067, 0.8212], ["Al", 0.6883, 0.16, 0.8116], ["Ga", 0.6031, 0.461, 0.6856], ["O", 0.0327, 0.2314, 0.6657], ["Al", 0.7148, 0.6346, 0.7376], ["Al", 0.4025, 0.5501, 0.6937], ["O", 0.8129, 0.1347, 0.6253], ["O", 0.9551, 0.9458, 0.9606], ["O", 0.8301, 0.8145, 0.7289], ["O", 0.7813, 0.5262, 0.673], ["Ga", 0.6661, 0.1539, 0.6401], ["O", 0.5646, 0.4622, 0.8026], ["O", 0.3713, 0.7405, 0.627], ["Ga", 0.4428, 0.3227, 0.7746], ["Al", 0.5298, 0.9961, 0.7533], ["Al", 0.0154, 0.1757, 0.8992], ["O", 0.374, 0.0654, 0.9253], ["O", 0.9837, 0.3165, 0.9137], ["Al", 0.0087, 0.3404, 0.9495], ["Al", 0.5739, 0.6193, 0.7951], ["Al", 0.381, 0.2485, 0.6615], ["O", 0.0184, 0.494, 0.624], ["O", 0.946, 0.7714, 0.9079], ["Al", 0.8296, 0.4495, 0.8407], ["N", 0.9901, 0.9934, 0.6273], ["O", 0.502, 0.5706, 0.625], ["Al", 0.0796, 0.4071, 0.6507], ["Al", 0.8237, 0.6157, 0.8919], ["O", 0.5357, 0.698, 0.8225], ["O", 0.6814, 0.9149, 0.9673], ["O", 0.1631, 0.1727, 0.9093], ["Al", 0.8406, 0.007, 0.9469], ["O", 0.0793, 0.6901, 0.7713], ["Ga", 0.0074, 0.3474, 0.8399], ["N", 0.9316, 0.0824, 0.771], ["O", 0.2188, 0.5027, 0.6767], ["Al", 0.2949, 0.1758, 0.9278], ["O", 0.9565, 0.4601, 0.9624], ["O", 0.6731, 0.2035, 0.909], ["O", 0.5852, 0.3764, 0.7506], ["O", 0.0294, 0.8387, 0.6768], ["N", 0.8255, 0.9738, 0.6809], ["O", 0.881, 0.3581, 0.8642], ["Al", 0.6244, 0.8678, 0.8394], ["Al", 0.8313, 0.9966, 0.6421], ["O", 0.6752, 0.8537, 0.627], ["Al", 0.3227, 0.9005, 0.9383], ["O", 0.6885, 0.7116, 0.7687], ["Al", 0.5934, 0.1729, 0.6973], ["Al", 0.8683, 0.4918, 0.6424], ["O", 0.5321, 0.805, 0.8696], ["Al", 0.2196, 0.2832, 0.8476], ["Ga", 0.1001, 0.1021, 0.755], ["Ga", 0.9332, 0.8991, 0.6989], ["Al", 0.2646, 0.4492, 0.7603], ["Al", 0.2096, 0.9519, 0.6902], ["Al", 0.1318, 0.4689, 0.7097], ["O", 0.6574, 0.3282, 0.9583], ["O", 0.1787, 0.3907, 0.9616], ["O", 0.3943, 0.2028, 0.8045], ["N", 0.4067, 0.3515, 0.8564], ["O", 0.1848, 0.8563, 0.6239], ["O", 0.8609, 0.3863, 0.7624], ["Al", 0.8176, 0.4839, 0.9479], ["O", 0.8889, 0.6578, 0.6248], ["Al", 0.9336, 0.0788, 0.8122]]}, "structure_after_r2scan": {"lattice_angstrom": [[9.567, 5.524, 0.0], [-9.567, 5.524, 0.0], [0.0, 0.0, 47.757]], "sites_fractional": [["Ga", 0.0066, 0.5001, 0.5866], ["Ga", 0.1699, 0.8369, 0.5852], ["Ga", 0.0006, 0.0009, 0.5871], ["Ga", 0.168, 0.3368, 0.5868], ["Ga", 0.3372, 0.6738, 0.5885], ["Ga", 0.335, 0.1742, 0.5888], ["Ga", 0.5011, 0.5091, 0.5898], ["Ga", 0.6706, 0.8355, 0.5876], ["Ga", 0.5011, 0.0034, 0.5852], ["Ga", 0.6724, 0.3349, 0.5876], ["Ga", 0.8386, 0.6636, 0.5872], ["Ga", 0.8352, 0.1661, 0.5866], ["N", 0.1714, 0.6702, 0.5738], ["N", 0.3354, 0.0076, 0.5736], ["N", 0.1678, 0.1684, 0.5739], ["N", 0.3337, 0.5057, 0.5743], ["N", 0.5044, 0.8367, 0.5739], ["N", 0.5055, 0.3408, 0.5762], ["N", 0.6739, 0.6699, 0.5748], ["N", 0.8347, 0.0003, 0.5735], ["N", 0.6693, 0.1685, 0.5736], ["N", 0.8375, 0.4987, 0.5736], ["N", 0.0014, 0.8342, 0.5737], ["N", 0.9993, 0.3312, 0.5731], ["Ga", 0.1678, 0.6668, 0.533], ["Ga", 0.3336, 0.0018, 0.5329], ["Ga", 0.1669, 0.1669, 0.5333], ["Ga", 0.3335, 0.5011, 0.5335], ["Ga", 0.5006, 0.8332, 0.5331], ["Ga", 0.5008, 0.3349, 0.5342], ["Ga", 0.6676, 0.6669, 0.5337], ["Ga", 0.8334, 0.9998, 0.5329], ["Ga", 0.6675, 0.1674, 0.5328], ["Ga", 0.8338, 0.4998, 0.533], ["Ga", 0.9996, 0.8334, 0.5329], ["Ga", 0.9999, 0.3328, 0.5328], ["N", 0.0, 0.5, 0.5197], ["N", 0.1667, 0.8333, 0.5197], ["N", 0.0, 0.0, 0.5197], ["N", 0.1667, 0.3333, 0.5197], ["N", 0.3333, 0.6667, 0.5197], ["N", 0.3333, 0.1667, 0.5197], ["N", 0.5, 0.5, 0.5197], ["N", 0.6667, 0.8333, 0.5197], ["N", 0.5, 0.0, 0.5197], ["N", 0.6667, 0.3333, 0.5197], ["N", 0.8333, 0.6667, 0.5197], ["N", 0.8333, 0.1667, 0.5197], ["Ga", 0.0, 0.5, 0.4787], ["Ga", 0.1667, 0.8333, 0.4787], ["Ga", 0.0, 0.0, 0.4787], ["Ga", 0.1667, 0.3333, 0.4787], ["Ga", 0.3333, 0.6667, 0.4787], ["Ga", 0.3333, 0.1667, 0.4787], ["Ga", 0.5, 0.5, 0.4787], ["Ga", 0.6667, 0.8333, 0.4787], ["Ga", 0.5, 0.0, 0.4787], ["Ga", 0.6667, 0.3333, 0.4787], ["Ga", 0.8333, 0.6667, 0.4787], ["Ga", 0.8333, 0.1667, 0.4787], ["N", 0.1667, 0.6667, 0.4653], ["N", 0.3333, 1.0, 0.4653], ["N", 0.1667, 0.1667, 0.4653], ["N", 0.3333, 0.5, 0.4653], ["N", 0.5, 0.8333, 0.4653], ["N", 0.5, 0.3333, 0.4653], ["N", 0.6667, 0.6667, 0.4653], ["N", 0.8333, 1.0, 0.4653], ["N", 0.6667, 0.1667, 0.4653], ["N", 0.8333, 0.5, 0.4653], ["N", 0.0, 0.8333, 0.4653], ["N", 1.0, 0.3333, 0.4653], ["Ga", 0.1667, 0.6667, 0.4244], ["Ga", 0.3333, 1.0, 0.4244], ["Ga", 0.1667, 0.1667, 0.4244], ["Ga", 0.3333, 0.5, 0.4244], ["Ga", 0.5, 0.8333, 0.4244], ["Ga", 0.5, 0.3333, 0.4244], ["Ga", 0.6667, 0.6667, 0.4244], ["Ga", 0.8333, 1.0, 0.4244], ["Ga", 0.6667, 0.1667, 0.4244], ["Ga", 0.8333, 0.5, 0.4244], ["Ga", 0.0, 0.8333, 0.4244], ["Ga", 1.0, 0.3333, 0.4244], ["N", 0.0, 0.5, 0.411], ["N", 0.1667, 0.8333, 0.411], ["N", 0.0, 0.0, 0.411], ["N", 0.1667, 0.3333, 0.411], ["N", 0.3333, 0.6667, 0.411], ["N", 0.3333, 0.1667, 0.411], ["N", 0.5, 0.5, 0.411], ["N", 0.6667, 0.8333, 0.411], ["N", 0.5, 0.0, 0.411], ["N", 0.6667, 0.3333, 0.411], ["N", 0.8333, 0.6667, 0.411], ["N", 0.8333, 0.1667, 0.411], ["Ga", 0.0, 0.5, 0.37], ["Ga", 0.1667, 0.8333, 0.37], ["Ga", 0.0, 0.0, 0.37], ["Ga", 0.1667, 0.3333, 0.37], ["Ga", 0.3333, 0.6667, 0.37], ["Ga", 0.3333, 0.1667, 0.37], ["Ga", 0.5, 0.5, 0.37], ["Ga", 0.6667, 0.8333, 0.37], ["Ga", 0.5, 0.0, 0.37], ["Ga", 0.6667, 0.3333, 0.37], ["Ga", 0.8333, 0.6667, 0.37], ["Ga", 0.8333, 0.1667, 0.37], ["N", 0.1667, 0.6667, 0.3566], ["N", 0.3333, 1.0, 0.3566], ["N", 0.1667, 0.1667, 0.3566], ["N", 0.3333, 0.5, 0.3566], ["N", 0.5, 0.8333, 0.3566], ["N", 0.5, 0.3333, 0.3566], ["N", 0.6667, 0.6667, 0.3566], ["N", 0.8333, 1.0, 0.3566], ["N", 0.6667, 0.1667, 0.3566], ["N", 0.8333, 0.5, 0.3566], ["N", 0.0, 0.8333, 0.3566], ["N", 1.0, 0.3333, 0.3566], ["H", 0.3333, 1.0, 0.3352], ["H", 0.1667, 0.1667, 0.3352], ["H", 0.3333, 0.5, 0.3352], ["H", 0.5, 0.8333, 0.3352], ["H", 0.6667, 0.6667, 0.3352], ["H", 0.6667, 0.1667, 0.3352], ["H", 0.8333, 0.5, 0.3352], ["H", 0.0, 0.8333, 0.3352], ["H", 1.0, 0.3333, 0.3352], ["Ga", 0.9943, 0.4965, 0.0014], ["Ga", 0.1643, 0.8326, 0.9974], ["Ga", 0.9966, 0.9936, 0.9994], ["Ga", 0.1676, 0.3329, 0.0003], ["Ga", 0.3348, 0.6625, 0.0017], ["Ga", 0.3262, 0.1676, 0.9994], ["Ga", 0.4997, 0.4992, 0.9994], ["Ga", 0.6672, 0.8407, 0.0032], ["Ga", 0.493, 0.9931, 0.0013], ["Ga", 0.6581, 0.3256, 0.9985], ["Ga", 0.8247, 0.6623, 0.998], ["Ga", 0.8362, 0.1631, 0.0015], ["N", 0.1651, 0.666, 0.0117], ["N", 0.3273, 0.9994, 0.0127], ["N", 0.1573, 0.1628, 0.0137], ["N", 0.3335, 0.4952, 0.0144], ["N", 0.4964, 0.8308, 0.0158], ["N", 0.4981, 0.3319, 0.013], ["N", 0.6643, 0.6689, 0.013], ["N", 0.8377, 0.0001, 0.0155], ["N", 0.6649, 0.1623, 0.012], ["N", 0.8255, 0.4953, 0.0128], ["N", 0.9971, 0.8265, 0.0123], ["N", 0.0009, 0.3345, 0.0143], ["Ga", 0.1666, 0.6675, 0.0537], ["Ga", 0.3316, 0.9999, 0.0538], ["Ga", 0.1649, 0.1661, 0.0542], ["Ga", 0.3336, 0.4989, 0.0546], ["Ga", 0.4996, 0.8331, 0.0555], ["Ga", 0.4998, 0.3332, 0.0539], ["Ga", 0.6665, 0.6666, 0.054], ["Ga", 0.835, 0.0004, 0.0553], ["Ga", 0.6665, 0.1666, 0.0538], ["Ga", 0.8316, 0.4995, 0.0538], ["Ga", 0.9997, 0.8323, 0.0535], ["Ga", 0.0009, 0.3337, 0.0546], ["N", 0.0, 0.5, 0.0678], ["N", 0.1667, 0.8333, 0.0678], ["N", 0.0, 0.0, 0.0678], ["N", 0.1667, 0.3333, 0.0678], ["N", 0.3333, 0.6667, 0.0678], ["N", 0.3333, 0.1667, 0.0678], ["N", 0.5, 0.5, 0.0678], ["N", 0.6667, 0.8333, 0.0678], ["N", 0.5, 0.0, 0.0678], ["N", 0.6667, 0.3333, 0.0678], ["N", 0.8333, 0.6667, 0.0678], ["N", 0.8333, 0.1667, 0.0678], ["Ga", 0.0, 0.5, 0.1088], ["Ga", 0.1667, 0.8333, 0.1088], ["Ga", 0.0, 0.0, 0.1088], ["Ga", 0.1667, 0.3333, 0.1088], ["Ga", 0.3333, 0.6667, 0.1088], ["Ga", 0.3333, 0.1667, 0.1088], ["Ga", 0.5, 0.5, 0.1088], ["Ga", 0.6667, 0.8333, 0.1088], ["Ga", 0.5, 0.0, 0.1088], ["Ga", 0.6667, 0.3333, 0.1088], ["Ga", 0.8333, 0.6667, 0.1088], ["Ga", 0.8333, 0.1667, 0.1088], ["N", 0.1667, 0.6667, 0.1222], ["N", 0.3333, 1.0, 0.1222], ["N", 0.1667, 0.1667, 0.1222], ["N", 0.3333, 0.5, 0.1222], ["N", 0.5, 0.8333, 0.1222], ["N", 0.5, 0.3333, 0.1222], ["N", 0.6667, 0.6667, 0.1222], ["N", 0.8333, 1.0, 0.1222], ["N", 0.6667, 0.1667, 0.1222], ["N", 0.8333, 0.5, 0.1222], ["N", 0.0, 0.8333, 0.1222], ["N", 1.0, 0.3333, 0.1222], ["Ga", 0.1667, 0.6667, 0.1631], ["Ga", 0.3333, 1.0, 0.1631], ["Ga", 0.1667, 0.1667, 0.1631], ["Ga", 0.3333, 0.5, 0.1631], ["Ga", 0.5, 0.8333, 0.1631], ["Ga", 0.5, 0.3333, 0.1631], ["Ga", 0.6667, 0.6667, 0.1631], ["Ga", 0.8333, 1.0, 0.1631], ["Ga", 0.6667, 0.1667, 0.1631], ["Ga", 0.8333, 0.5, 0.1631], ["Ga", 0.0, 0.8333, 0.1631], ["Ga", 1.0, 0.3333, 0.1631], ["N", 0.0, 0.5, 0.1766], ["N", 0.1667, 0.8333, 0.1766], ["N", 0.0, 0.0, 0.1766], ["N", 0.1667, 0.3333, 0.1766], ["N", 0.3333, 0.6667, 0.1766], ["N", 0.3333, 0.1667, 0.1766], ["N", 0.5, 0.5, 0.1766], ["N", 0.6667, 0.8333, 0.1766], ["N", 0.5, 0.0, 0.1766], ["N", 0.6667, 0.3333, 0.1766], ["N", 0.8333, 0.6667, 0.1766], ["N", 0.8333, 0.1667, 0.1766], ["Ga", 0.0, 0.5, 0.2175], ["Ga", 0.1667, 0.8333, 0.2175], ["Ga", 0.0, 0.0, 0.2175], ["Ga", 0.1667, 0.3333, 0.2175], ["Ga", 0.3333, 0.6667, 0.2175], ["Ga", 0.3333, 0.1667, 0.2175], ["Ga", 0.5, 0.5, 0.2175], ["Ga", 0.6667, 0.8333, 0.2175], ["Ga", 0.5, 0.0, 0.2175], ["Ga", 0.6667, 0.3333, 0.2175], ["Ga", 0.8333, 0.6667, 0.2175], ["Ga", 0.8333, 0.1667, 0.2175], ["N", 0.1667, 0.6667, 0.2309], ["N", 0.3333, 1.0, 0.2309], ["N", 0.1667, 0.1667, 0.2309], ["N", 0.3333, 0.5, 0.2309], ["N", 0.5, 0.8333, 0.2309], ["N", 0.5, 0.3333, 0.2309], ["N", 0.6667, 0.6667, 0.2309], ["N", 0.8333, 1.0, 0.2309], ["N", 0.6667, 0.1667, 0.2309], ["N", 0.8333, 0.5, 0.2309], ["N", 0.0, 0.8333, 0.2309], ["N", 1.0, 0.3333, 0.2309], ["H", 0.3333, 1.0, 0.2523], ["H", 0.1667, 0.1667, 0.2523], ["H", 0.3333, 0.5, 0.2523], ["H", 0.5, 0.8333, 0.2523], ["H", 0.6667, 0.6667, 0.2523], ["H", 0.6667, 0.1667, 0.2523], ["H", 0.8333, 0.5, 0.2523], ["H", 0.0, 0.8333, 0.2523], ["H", 1.0, 0.3333, 0.2523], ["Al", 0.2001, 0.8631, 0.7591], ["O", 0.2587, 0.2733, 0.7602], ["O", 0.8995, 0.172, 0.9648], ["O", 0.3274, 0.9161, 0.6742], ["Ga", 0.9564, 0.1427, 0.7006], ["Al", 0.3394, 0.875, 0.6406], ["N", 0.3725, 0.5225, 0.9074], ["O", 0.3939, 0.8077, 0.92], ["Al", 0.3667, 0.8774, 0.8099], ["N", 0.8102, 0.6428, 0.9578], ["Al", 0.1095, 0.5827, 0.7971], ["O", 0.5994, 0.7562, 0.9279], ["Al", 0.9734, 0.8058, 0.9427], ["O", 0.1472, 0.9795, 0.7756], ["O", 0.5699, 0.5551, 0.7123], ["O", 0.6585, 0.2878, 0.8281], ["O", 0.0516, 0.2266, 0.8646], ["O", 0.5144, 0.1078, 0.7304], ["O", 0.2191, 0.1009, 0.6739], ["O", 0.2931, 0.1916, 0.9643], ["Al", 0.9522, 0.5479, 0.7492], ["Al", 0.6419, 0.6243, 0.9369], ["Al", 0.8655, 0.4683, 0.6994], ["Al", 0.5484, 0.219, 0.927], ["Ga", 0.6359, 0.8907, 0.6977], ["O", 0.8279, 0.5657, 0.7297], ["O", 0.6342, 0.0652, 0.6756], ["O", 0.1479, 0.8321, 0.9563], ["O", 0.8613, 0.0326, 0.9123], ["O", 0.3875, 0.5302, 0.7846], ["O", 0.4999, 0.5132, 0.9606], ["O", 0.4504, 0.9389, 0.9647], ["O", 0.5537, 0.9669, 0.822], ["O", 0.647, 0.1387, 0.775], ["O", 0.3189, 0.2057, 0.6265], ["Al", 0.507, 0.7075, 0.641], ["O", 0.7975, 0.5582, 0.8571], ["O", 0.1148, 0.1186, 0.8221], ["Al", 0.5071, 0.3186, 0.8305], ["O", 0.3783, 0.6643, 0.9647], ["Al", 0.9316, 0.2681, 0.7741], ["N", 0.8783, 0.2082, 0.812], ["O", 0.7125, 0.3288, 0.6263], ["O", 0.0095, 0.2885, 0.7244], ["O", 0.4904, 0.0221, 0.624], ["O", 0.9283, 0.4106, 0.6698], ["Al", 0.6708, 0.2736, 0.7492], ["O", 0.2919, 0.5059, 0.7261], ["N", 0.6285, 0.9202, 0.7355], ["Ga", 0.7671, 0.9008, 0.7546], ["O", 0.1086, 0.4345, 0.7756], ["Al", 0.465, 0.7126, 0.8999], ["O", 0.4145, 0.4045, 0.674], ["O", 0.172, 0.8907, 0.7248], ["O", 0.4599, 0.3079, 0.9161], ["O", 0.0331, 0.5423, 0.7176], ["O", 0.529, 0.2519, 0.676], ["Al", 0.2172, 0.0408, 0.81], ["O", 0.8469, 0.4809, 0.9119], ["O", 0.148, 0.327, 0.6246], ["Ga", 0.0111, 0.8306, 0.6388], ["N", 0.363, 0.8881, 0.7722], ["Al", 0.4603, 0.4318, 0.8918], ["O", 0.2547, 0.9245, 0.8255], ["O", 0.0474, 0.0562, 0.7173], ["O", 0.7357, 0.3055, 0.7127], ["Ga", 0.1301, 0.161, 0.6433], ["O", 0.2726, 0.6828, 0.8139], ["Al", 0.345, 0.5086, 0.9448], ["Al", 0.5126, 0.8265, 0.9492], ["Al", 0.8362, 0.3218, 0.8996], ["O", 0.6477, 0.5606, 0.9032], ["O", 0.7869, 0.9218, 0.8272], ["Al", 0.3423, 0.5735, 0.8188], ["O", 0.2034, 0.4178, 0.8319], ["O", 0.5027, 0.7142, 0.6782], ["O", 0.9784, 0.4936, 0.821], ["Al", 0.6809, 0.1469, 0.812], ["Ga", 0.5969, 0.4495, 0.686], ["O", 0.0231, 0.2167, 0.6657], ["Al", 0.7051, 0.618, 0.7384], ["Al", 0.3952, 0.5362, 0.694], ["O", 0.8066, 0.1281, 0.6256], ["O", 0.9504, 0.9408, 0.961], ["O", 0.8173, 0.7986, 0.7289], ["O", 0.7757, 0.5168, 0.6733], ["Ga", 0.661, 0.1485, 0.6409], ["O", 0.5603, 0.4507, 0.804], ["O", 0.3682, 0.7354, 0.6273], ["Ga", 0.437, 0.3141, 0.7755], ["Al", 0.5219, 0.9855, 0.7536], ["Al", 0.0132, 0.1716, 0.8997], ["O", 0.372, 0.0629, 0.9261], ["O", 0.9824, 0.3134, 0.9139], ["Al", 0.0089, 0.3385, 0.9495], ["Al", 0.5684, 0.6066, 0.7961], ["Al", 0.3766, 0.2368, 0.6617], ["O", 0.0138, 0.4871, 0.6245], ["O", 0.9432, 0.7661, 0.9079], ["Al", 0.8232, 0.4373, 0.8408], ["N", 0.9845, 0.9851, 0.6275], ["O", 0.4983, 0.5646, 0.625], ["Al", 0.0706, 0.3942, 0.6511], ["Al", 0.8216, 0.6105, 0.8916], ["O", 0.5251, 0.684, 0.8231], ["O", 0.6794, 0.9163, 0.9676], ["O", 0.158, 0.168, 0.9114], ["Al", 0.8383, 0.0043, 0.947], ["O", 0.0717, 0.677, 0.7715], ["Ga", 0.0009, 0.3344, 0.8399], ["N", 0.9249, 0.0709, 0.7712], ["O", 0.2106, 0.489, 0.6768], ["Al", 0.2934, 0.1734, 0.9287], ["O", 0.9549, 0.457, 0.9627], ["O", 0.6719, 0.1991, 0.91], ["O", 0.5826, 0.372, 0.7518], ["O", 0.0233, 0.8279, 0.677], ["N", 0.8183, 0.961, 0.6816], ["O", 0.8755, 0.3471, 0.8644], ["Al", 0.6174, 0.856, 0.839], ["Al", 0.8269, 0.9915, 0.6431], ["O", 0.6704, 0.8484, 0.6275], ["Al", 0.3203, 0.8966, 0.9382], ["O", 0.6821, 0.6978, 0.7695], ["Al", 0.5876, 0.1613, 0.698], ["Al", 0.8625, 0.4834, 0.6428], ["O", 0.5361, 0.8032, 0.8704], ["Al", 0.214, 0.2711, 0.8474], ["Ga", 0.0929, 0.0885, 0.7555], ["Ga", 0.9247, 0.8846, 0.6996], ["Al", 0.257, 0.4343, 0.7604], ["Al", 0.2023, 0.9406, 0.6908], ["Al", 0.125, 0.456, 0.7099], ["O", 0.6564, 0.3264, 0.9587], ["O", 0.1788, 0.3906, 0.962], ["O", 0.3868, 0.1914, 0.8049], ["N", 0.3992, 0.3377, 0.8573], ["O", 0.1807, 0.8504, 0.6242], ["O", 0.8546, 0.3747, 0.7627], ["Al", 0.8167, 0.481, 0.9478], ["O", 0.8839, 0.6507, 0.6251], ["Al", 0.9256, 0.064, 0.8121]]}, "definitions": "The barrier for holes is the channel's valence edge less the insulator's, and that for electrons is the insulator's conduction edge less the channel's. By our own rule, the glass's valence edge passes over one filled level for every 20 anions, which in oxides usually puts it 0.2 to 0.7 eV under the highest, and with nitrogen can put it further. Its conduction edge passes over up to as many empty levels that are spread over fewer than ten atoms.", "run_times": ["r²SCAN and HSE06 on the channel's crystal (4 atoms): 11 s on 16 vCPUs (Intel Xeon).", "melt, quench and vibrations of the glass with PET-MAD, 6 runs (124 atoms): 2,200 to 2,322 s each on 4 vCPUs (AMD EPYC).", "r²SCAN relaxation of the glass in the DFT code, 6 runs (124 atoms): 117 to 654 s each on 16 vCPUs (AMD EPYC, Intel Xeon).", "levels of the glass in the DFT code, once with HSE06 and twice with dielectric-dependent PBE0, 6 runs (124 atoms): 199 to 460 s each on 16 vCPUs (AMD EPYC, Intel Xeon).", "melt and quench of the insulator on the channel with PET-MAD, 10 runs (310 atoms): 1,285 to 2,459 s each on 16 vCPUs (AMD EPYC).", "r²SCAN relaxation of the stack in the DFT code, 10 runs (400 atoms): 300 to 964 s each on 16 vCPUs (AMD EPYC, Intel Xeon)."]}